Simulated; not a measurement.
{"formula": "Li3AgCl4", "space_group": "Pmn2_1", "property": "refractive index and optical absorption", "method": {"name": "r²SCAN by independent particles, moved to HSE06's gap, without excitons, local fields, phonons or spin–orbit coupling", "program": "dft", "known_error": "In our tests on 54 crystals with direct gaps over 1.2 eV, it missed the refractive index measured below the gap by 3% on average, while Abbe numbers were about a quarter too high, and absorption near the edge was often only half the measured."}, "notes": ["The onsets rest on HSE06's gap, which is too narrow in such halides, and leave out excitons, which lower a real edge and so take back part of that error. In our tests on five, that gap lay from 1.5 eV under the measured edge of absorption to 0.3 above it.", "The remaining notes are on the crystal's structure and ground state.", "r²SCAN puts Cu's and Ag's filled d levels too high, so such a compound's gap is typically 1 to 2 eV too narrow, and can close."], "caution": "Some of these results are doubtful; see the notes after them.", "structure": {"cell": {"a": 7.956, "b": 6.863, "c": 6.401}, "sites": [["Li", "2a", 0, 0.1737, 0], ["Li", "4b", 0.2488, 0.6654, 0.0018], ["Ag", "2a", 0, 0.8348, 0.4991], ["Cl", "2a", 0, 0.1927, 0.6309], ["Cl", "2a", 0, 0.8396, 0.0925], ["Cl", "4b", 0.2341, 0.3435, 0.1326]], "relaxed_in": "r²SCAN", "starting_structure": "a calculated one from the Alexandria database"}, "values": {"refractive_index_at_long_wavelengths": 1.65, "electronic_permittivity": 2.72, "refractive_index_at_589_nm": 1.67, "birefringence_at_long_wavelengths": 0.006, "birefringence_at_589_nm": 0.007, "abbe_number": 45, "onset_of_direct_absorption_at_1_per_μm_eV": 5.32, "onset_above_band_gap_eV": 0.13, "onset_of_direct_absorption_at_10_per_μm_eV": 6.35, "direct_absorption_at_589_nm_per_μm": 0, "efficiency_of_an_ideal_solar_cell_0.5_μm_thick_by_direct_absorption_percent": 0.0}, "ground_state": {"method": "r²SCAN", "program": "dft", "energy_above_hull_meV_per_atom": 12, "magnetic_order": "none"}, "notes_on_the_results": {"notes": ["Every transition is moved up by 1.03 eV, which makes the least direct gap 5.20 eV, as in HSE06. That is also its band gap.", "The transition across r²SCAN's least direct gap, at Γ, is weak: its Kane energy 2|p|²/m is 0.84 eV, as a mean over polarisations (2.5 along a, 0.00 along b and 0.00 along c). That is summed over the 2 transitions within about 0.03 eV of the lowest. The first transition at that point whose mean Kane energy is 1 eV or more lies 0.17 eV higher.", "Some polarisation reaches 1 per μm at 5.23 eV, and at 5.40 eV all of them do, a spread of 0.17 eV. By axis, it is first reached at 5.23 eV along a, 5.36 eV along b and 5.40 eV along c.", "Up to 12 eV, the mean ε₂, smoothed by 0.1 eV, has peaks of 1.5 at 6.7 eV and 4.2 at 11.1 eV.", "Spin–orbit coupling, which is left out, narrows the band gap by 0.07 eV, and may move the onsets by as much."]}, "run_times": {"this_property": ["HSE06 single point with band energies (16 atoms, 3×3×3 k-mesh, bands at 7 k-points): 18 s on 16 vCPUs (AMD EPYC).", "r²SCAN single point with independent-particle optics (16 atoms, 48 k-points, 24-point k-mesh for the optics, 122 bands, k·p interpolation between the k-points): 65 s on 4 vCPUs (AMD EPYC).", "r²SCAN single point with independent-particle optics (16 atoms, 48 k-points, 1 k-point for the optics, 35 empty bands): 32 s on 4 vCPUs (Intel Xeon).", "Together these used 11 vCPU-minutes."]}}